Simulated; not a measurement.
{"formula": "NaBa2Ni3O6", "space_group": "C2/m", "property": "magnetocrystalline anisotropy and orbital moments", "method": {"name": "r²SCAN with spin–orbit coupling, by second variation with a local stand-in for r²SCAN's exchange–correlation kernel in the spins' response", "program": "dft", "known_error": "Our tests hardly cover such a crystal, and so don't give its error."}, "notes": ["These values belong to the calculated collinear order, which may well not be the real one, and another order would have others.", "Orbital moments are means over a site's atoms, within atomic spheres, in second variation, and positive where parallel to the atom's spin.", "The finest k-mesh has 480 points, with 183 empty bands and a smearing of 0.05 eV.", "An element's sites are numbered as they come in the structure.", "The remaining notes are on the crystal's structure and ground state.", "In our tests on oxides, the gap in r²SCAN with a U missed measured ones by 0.5 eV on average, and was about as often too wide as too narrow.", "r²SCAN+U can choose the wrong magnetic order, or give one to a crystal that really has none.", "With a U, an order of the d orbitals can distort a crystal far more than it really does."], "caution": "Some of these results are doubtful; see the notes after them.", "values": {"anisotropy_constant_MJ_per_m3": 0.089, "anisotropy_energy_meV_per_magnetic_atom": 0.092, "easy_axis": "[1 0 −0.40]", "hard_axis": "b", "direction_is_clear_of_the_known_error": null, "spin_magnetisation_T": 0.07, "orbital_moments_μB": {"spins along [1 0 −0.40]": {"Ni1": 0.013, "Ni3": 0.01, "Ni2": 0.037}, "spins along [0.74 0 1]": {"Ni1": 0.046, "Ni3": 0.014, "Ni2": 0.007}}}, "structure": {"cell": {"a": 8.275, "b": 11.229, "c": 8.228, "beta": 119.15}, "sites": [["Na", "4i", 0.1781, 0, 0.3458], ["Ba", "4g", 0, 0.2717, 0], ["Ba", "4h", 0, 0.2515, 0.5], ["Ni", "4i", 0.1926, 0, 0.9942], ["Ni", "4i", 0.2002, 0, 0.7126], ["Ni", "4i", 0.4959, 0, 0.2865], ["O", "8j", 0.0993, 0.1112, 0.8054], ["O", "8j", 0.1864, 0.388, 0.3666], ["O", "8j", 0.1969, 0.3899, 0.8179]], "relaxed_in": "r²SCAN+U (U = 2.4 eV on Ni)", "starting_structure": "a measured one from the Crystallography Open Database"}, "ground_state": {"method": "r²SCAN+U", "program": "dft", "energy_above_hull_meV_per_atom": 5, "magnetic_order": "ferromagnetic", "kind_of_order_is_decided_in_this_method": false}, "notes_on_the_results": {"notes": ["These values may be far off, even in sign, since it is an insulator whose Ni has 4 of one spin's d orbitals, and 3 of the other's, over 80% full.", "Spin–orbit coupling is added to the collinear state by second variation. In r²SCAN the spin moments within atomic spheres are Ni1 0.46, Ni3 0.08, Ni2 0.34 μB. This calculation leaves out the U, so its moments and gap differ from the ground state's. The magnetic atoms are taken to be those of Ni1. Without spin–orbit coupling, and on a rough k-mesh, the gap is about 0.2 eV.", "The easiest direction comes out as [1 0 −0.40]. Spins along [0.74 0 1] cost 0.092 meV per magnetic atom more, and along b, the hardest, 0.115. The barrier between the first two is K = 0.089 MJ/m³, to within about 0.001 from the k-points and their smearing. In our tests on insulators semilocal functionals have missed by as much as this K, so which direction is easiest is in some doubt.", "In meV per magnetic atom, the energy along [0.74 0 1] less that along [1 0 −0.40] is made of +0.092 from spin–orbit coupling in second variation and +0.000 from the dipolar fields of every atom's moment, an anion's too (without a sample's shape). Half the change in each element's spin–orbit energy is Na +0.000, Ba +0.000, Ni +0.092, O +0.005. That splits what two elements cause together equally between them, and would add up to the first part if second order were exact.", "The anisotropy field 2|K|/M would be 3.19 T and the hardness 4.78, but no field, magnetic hardness or energy product is given as a value where μ₀M is under 0.2 T.", "The DFT code's own check of how the spins respond is poor here, so second variation may be far off a self-consistent result.", "The anisotropy is for 0 K, and includes the dipolar energy. We haven't tested the orbital moments against measurements. The anisotropy belongs to the distorted crystal, and can be quite different in space group Fmmm, with which the relaxation began.", "The remaining notes are on the crystal's structure and ground state.", "The crystal's relaxation began in space group Fmmm with 24 atoms in the primitive cell, and didn't keep that symmetry.", "The magnetic order is undecided, since the lowest states are too close to rank with confidence.", "The gap depends on the order: in r²SCAN+U and on the same k-points, another state, with opposed spins and no net moment, has a gap that is 0.08 eV wider."]}, "run_times": {"this_property": ["r²SCAN single point with force-theorem magnetic anisotropy, 4 runs (24 atoms, 60 k-points, spin-polarised): from 72 s to 15 min (480-point k-mesh for the non-self-consistent bands) on 16 vCPUs (AMD EPYC), summing to 31 min.", "pymatgen, Ewald sums of magnetic dipoles: 1 s on 4 vCPUs (AMD EPYC).", "Together these used 8.2 vCPU-hours."]}}